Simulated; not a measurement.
{"formula": "Zr3Tc2Cu", "space_group": "P4/mmm", "property": "electric field gradients and quadrupole couplings", "method": {"name": "r²SCAN", "program": "dft", "known_error": "In our tests on 74 crystals, 83 quadrupole couplings of various elements lay typically 10% from the measured ones, and within 25% four times in five, though small ones can be far off."}, "notes": ["The gradients are for atoms at rest. Vzz is the tensor's principal value of largest size. A coupling is the size of eQVzz/h, for the isotope's tabulated quadrupole moment Q (Stone, IAEA, INDC(NDS)-0833, 2021). A site's number counts its element's sites in the structure's order."], "caution": "Some of these results are doubtful; see the notes after them.", "values": {"sites": {"Zr1": {"Vzz_1e21_V_per_m2": -1.94, "asymmetry": 0.0, "isotope": "91Zr", "quadrupole_coupling_size_MHz": 8.26, "highest_NQR_line_MHz": 2.48}, "Zr2": {"Vzz_1e21_V_per_m2": 5.66, "asymmetry": 0.0, "isotope": "91Zr", "quadrupole_coupling_size_MHz": 24.1, "highest_NQR_line_MHz": 7.23}, "Tc": {"Vzz_1e21_V_per_m2": 3.78, "asymmetry": 0.0, "isotope": "99Tc", "quadrupole_coupling_size_MHz": 11.8, "highest_NQR_line_MHz": 1.97}, "Cu": {"Vzz_1e21_V_per_m2": -2.42, "asymmetry": 0.0, "Vzz_axis": "along c (towards a neighbouring Tc)", "isotope": "63Cu", "quadrupole_coupling_size_MHz": 12.9, "highest_NQR_line_MHz": 6.44}}}, "structure": {"cell": {"a": 3.304, "c": 9.678}, "sites": [["Zr", "1a", 0, 0, 0], ["Zr", "2g", 0, 0, 0.3294], ["Tc", "2h", 0.5, 0.5, 0.173], ["Cu", "1d", 0.5, 0.5, 0.5]], "relaxed_in": "r²SCAN", "starting_structure": "a calculated one from the Open Quantum Materials Database"}, "ground_state": {"method": "r²SCAN", "program": "dft", "energy_above_hull_meV_per_atom": 0, "magnetic_order": "none"}, "notes_on_the_results": {"notes": ["By Löwdin's projections, Cu's d orbitals hold 9.66 electrons, and dxy + dx²−y² − (dxz + dyz)/2 − dz² is +0.01, with z along the axis of Vzz. These counts move charge from anions to cations, so they compare only between sites with like neighbours, and to about 0.03 electron. A positive imbalance makes Vzz more positive, but uneven p orbitals, which aren't counted, often outweigh it.", "At Zr1, Zr2 and Tc, a coarser mesh of k-points may change the gradient by up to a quarter, or by 0.04 × 10²¹ V/m² where it is small."]}, "run_times": {"this_property": ["r²SCAN single point with electric field gradients (6 atoms, 3,888 k-points): 30 s on 16 vCPUs (Intel Xeon).", "r²SCAN single point with electric field gradients (6 atoms, 1,800 k-points): 75 s on 4 vCPUs (Intel Xeon).", "r²SCAN single point (6 atoms, 864 k-points): 51 s on 4 vCPUs (Intel Xeon).", "Together these used 16 vCPU-minutes."]}}